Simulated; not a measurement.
{"formula": "SbO2", "space_group": "Pnna", "property": "surface energy and band edges", "of": {"face": "(0 1 0)", "termination": "half a plane of Sb, with O at 1.13 Å beneath it as cut"}, "method": {"name": "r²SCAN on a slab, with HSE06 for the band edges that are marked so", "program": "dft", "known_error": "In our tests on ten faces, ionisation energies were on average 0.4 eV off in HSE06 and 0.8 in r²SCAN, and up to 1.1 and 1.7 too low (MgO), and seven faces' affinities 0.3 and 0.4 eV off on average, and up to 0.9 and 1.2; the surface energy is untested."}, "notes": ["The cut leaves half of one plane on each side, and a face that ends in a whole plane can have very different values.", "The slab is bare and stoichiometric. A learned potential (PET-OMat) chose its cut and starting positions, from which r²SCAN relaxed it, with its middle held. A reconstruction may have been missed.", "The values leave out spin–orbit coupling.", "The remaining notes are on the crystal's structure and ground state.", "The gap in r²SCAN is typically 20 to 30% too narrow, by our tests."], "caution": "The crystal's structure or ground state is in some doubt; see the notes after the results.", "values": {"surface_energy_J_per_m2": 0.49, "ionisation_energy_eV": 5.61, "electron_affinity_eV": 2.98, "ionisation_energy_hse06_eV": 6.0, "electron_affinity_hse06_eV": 2.7, "gap_at_face_eV": 2.63, "tensile_surface_stress_averaged_over_directions_N_per_m": -0.6, "outer_atoms_move_out_from_slab_middle_A": {"Sb": -0.57}}, "structure": {"cell": {"a": 5.505, "b": 11.863, "c": 4.84}, "sites": [["Sb", "4c", 0.25, 0, 0.2117], ["Sb", "4d", 0.6162, 0.25, 0.25], ["O", "8e", 0.0803, 0.0952, 0.9197], ["O", "8e", 0.139, 0.6906, 0.0029]], "relaxed_in": "r²SCAN", "starting_structure": "a calculated one from the Materials Project", "slab": {"atoms": 48, "thickness_A": 23.7, "surface_cell": {"a": 4.84, "b": 5.5, "gamma": 90.0}}}, "ground_state": {"method": "r²SCAN", "program": "dft", "energy_above_hull_meV_per_atom": 5, "magnetic_order": "none"}, "notes_on_the_results": {"notes": ["Relaxing forms new Sb–O bonds of 2.04 Å in place of severed ones.", "The cut breaks 15.0 Sb–O (2.04 to 2.23 Å) bonds per nm², besides 7.5 Sb–O (2.72 Å) contacts, for the two new faces together.", "The remaining notes are on the crystal's structure and ground state.", "The crystal lies 5 meV per atom above another structure of this formula, a measured one (COD 9005378) in space group C2/c."]}, "run_times": {"this_property": ["The learned potential PET-OMat, first guess at the structure, which DFT may not use (24 atoms): 10 s on 4 vCPUs (Intel Xeon).", "The learned potential PET-OMat, screening and relaxations of candidate slabs, 3 runs (at most 128 atoms): from 2.1 min (1 face) to 9.0 min (12 faces) on 16 vCPUs (AMD EPYC), summing to 15 min.", "r²SCAN relaxation in a fixed cell, 8 runs (cell with vacuum): from 16 s (24 atoms, 12 k-points, 7 steps) to 2.3 min (120 atoms, 8 k-points, 12 steps) on 16 vCPUs, summing to 7.9 min.", "r²SCAN single point, 9 runs (cell with vacuum): from 10 s (24 atoms, 20 k-points) to 73 s (120 atoms, 8 k-points) on 16 vCPUs, summing to 5.3 min.", "r²SCAN single point, 4 runs (24 atoms): from 15 s (60 k-points) to 21 s (48 k-points) on 4 vCPUs (Intel Xeon), summing to 67 s.", "r²SCAN single point with band energies, 4 runs (cell with vacuum): from 36 s (48 atoms, 20 k-points, bands at 38 k-points) to 5.4 min (120 atoms, 8 k-points, bands at 22 k-points) on 16 vCPUs, summing to 11 min.", "r²SCAN single point with band energies, 2 runs (24 atoms, bands at 1 k-point): 10 s (30 k-points) and 13 s (32 k-points) on 4 vCPUs.", "HSE06 single point with band energies (24 atoms, 32 k-points, bands at 1 k-point): 41 s on 16 vCPUs (AMD EPYC).", "HSE06 single point, 2 runs (cell with vacuum): 21 s (24 atoms, 9 k-points) and 1.9 min (72 atoms, 3 k-points) on 16 vCPUs (AMD EPYC).", "Together these used 11 vCPU-hours.", "These runs were for 4 cuts of its faces together."]}}